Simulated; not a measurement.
{"formula": "EuTe", "space_group": "Fm-3m", "property": "magnetic ground state among collinear orders", "method": {"name": "r²SCAN+rVV10", "program": "dft", "known_error": "On compounds whose moments are Eu's in our tests, it told rightly whether a magnet has a net moment or is an antiferromagnet in 40 of 65, gave a net moment to 25 of the 51 antiferromagnets, and gave moments to all 6 that have no magnetic order. Its competing phases and elements may have used one too. Put on one zero, their energies agreed within 0.13 meV per atom in nine of ten, but about one magnetic run in fifty ended in another state."}, "notes": ["The moments are spins alone, and a site's is that within a sphere whose radius is about 0.4 of its atom's shortest bond.", "The values with spin–orbit coupling rest on a further run, with no atom moved and the spins started along c. All the others leave it out.", "The polarisation is averaged over about 0.1 eV.", "r²SCAN can make the volume of a compound of divalent Eu 5% too small."], "caution": "Some of these results are doubtful; see the notes after them.", "values": {"magnetic_order": "ferromagnetic", "kind_of_order_is_decided_in_this_method": true, "net_moment_μB_per_formula_unit": 7.0, "magnetisation_T": 1.18, "site_moments_μB": {"Eu": 6.89, "Te": -0.07}, "spin_polarisation_at_fermi_level_percent": 99, "whole_band_gap_of_the_insulating_spin_eV": 1.92, "with_spin_orbit": {"sizes_of_spin_moments_μB": {"Eu": 6.85}, "net_spin_moment_μB_per_formula_unit": 6.98}, "without_it_on_the_same_k_points": {"sizes_of_spin_moments_μB": {"Eu": 6.89}, "net_spin_moment_μB_per_formula_unit": 7.0}, "list_of_orders": [{"order": "parallel spins", "energy_meV_per_magnetic_atom": 0}, {"order": "spins opposed in 1/3 of the Eu–Eu pairs at 4.60 Å and 1/3 at 6.51 Å", "energy_meV_per_magnetic_atom": 8.9}, {"order": "spins opposed in half of the Eu–Eu pairs at 4.60 Å and all at 6.51 Å", "energy_meV_per_magnetic_atom": 11.8}, {"order": "spins opposed in 2/3 of the Eu–Eu pairs at 4.60 Å and none at 6.51 Å", "energy_meV_per_magnetic_atom": 17.1}]}, "measured": ["The measured magnetic order is antiferromagnetic, in a type II pattern, with ferromagnetic (111) planes, at low temperature (quoted by Achleitner, arXiv:1103.1831, 2011).", "A real order can be non-collinear, or repeat over a longer distance than any of the few arrangements that are calculated.", "Measured: ordered moment 6.94 μB (NaCl type, for Eu, extrapolated to 0 K)."], "structure": {"cell": {"a": 6.507}, "sites": [["Eu", "4a", 0, 0, 0], ["Te", "4b", 0.5, 0.5, 0.5]], "relaxed_in": "r²SCAN+rVV10", "starting_structure": "a measured one from the Crystallography Open Database"}, "ground_state": {"method": "r²SCAN+rVV10", "program": "dft", "energy_above_hull_meV_per_atom": 0}, "notes_on_the_results": {"notes": ["By their coarse meshes of k-points, the list's energies can be several meV off.", "The pairs that Te bridges at over 140° are Eu–Te–Eu at 6.51 Å (180°).", "This is the lowest state found from five collinear starts. The list's distances and energies, per Eu, are from rougher runs with fewer k-points, on the structure relaxed from parallel spins. With the two compared states relaxed and with the full k-points, the best other state of short period lies 11.2 meV per Eu higher. An order that turns over less often, as with two layers up and two down, lies closer to parallel spins, at +9.2 meV per Eu with the full k-points, but isn't counted as the best other state. The list leaves out further states, from +17.4 up.", "It is a half-metal, with its gap in the minority spin. r²SCAN puts europium's filled 4f states too high, which often closes a gap, and then makes its magnetic order and spin polarisation unreliable. In that functional the crystal's electrons nearly fill whole bands, so the real one may well be a semiconductor.", "Spin–orbit coupling takes the ground state's density of states at the Fermi level from 0.20 to 0.45 per eV per atom.", "r²SCAN+rVV10 can choose the wrong magnetic order in a metal."]}}